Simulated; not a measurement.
{"formula": "Pd3PtSn", "space_group": "Pnma", "property": "plasma frequency and Fermi velocity", "method": {"name": "r²SCAN", "program": "The DFT code and BoltzTraP2 26.3.1", "known_error": "In our tests on 28 metals, its plasma frequencies missed the measured ones by 13% in the median and were mostly too high, most of all in the magnets Fe and FeSn, at 1.7 and 2.6 times the measured."}, "notes": ["BoltzTraP2 interpolated the bands from 1980 irreducible k-points. The sums over the Fermi surface are at 300 K, without spin–orbit coupling. The plasma frequency is Drude's, unscreened. All electrons are taken to have one mean free path λ, which isn't calculated. Correlations that make electrons heavier are left out."], "values": {"plasma_frequency_eV": 3.3, "rms_fermi_velocity_1e5_m_per_s": 4.13, "resistivity_times_mean_free_path_1e-16_ohm_m2": 20.7, "lowest_plasma_frequency_eV": 2.89, "highest_plasma_frequency_eV": 3.64, "resistivity_times_mean_free_path_along_best_axis_1e-16_ohm_m2": 18.3, "resistivity_times_mean_free_path_along_worst_axis_1e-16_ohm_m2": 23.4}, "structure": {"cell": {"a": 5.633, "b": 4.026, "c": 13.973}, "sites": [["Pd", "4c", 0.1225, 0.25, 0.151], ["Pd", "4c", 0.1287, 0.25, 0.5522], ["Pd", "4c", 0.1321, 0.25, 0.7514], ["Pt", "4c", 0.1258, 0.25, 0.9509], ["Sn", "4c", 0.1246, 0.25, 0.3531]], "relaxed_in": "r²SCAN", "starting_structure": "a calculated one from the Alexandria database"}, "ground_state": {"method": "r²SCAN", "program": "dft", "energy_above_hull_meV_per_atom": 15, "magnetic_order": "none"}, "notes_on_the_results": {"notes": ["The plasma frequency is 3.64 eV along c, 3.31 along a and 2.89 along b, with a root mean square of 3.30. On their own k-mesh, these sums have 0.39 states per eV and atom at the Fermi level.", "The resistivity times λ is 18.3 × 10⁻¹⁶ Ω m² along c, 21.0 along a and 23.4 along b, with a harmonic mean of 20.7."]}, "run_times": {"this_property": ["r²SCAN single point with band energies, 13 runs (20 atoms, 140 k-points): from 14 s (bands at 56 k-points) to 2.5 min (bands at 320 k-points) on 16 vCPUs, summing to 15 min.", "BoltzTraP2, band interpolation and Boltzmann transport, 5 runs (20 atoms): from 6 s (11 bands, 56 irreducible k-points) to 19 s (12 bands, 1,980 irreducible k-points) on 4 vCPUs (AMD EPYC), summing to 51 s.", "Together these used 4.1 vCPU-hours."]}}